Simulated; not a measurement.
{"series": "on bare Cu(110): HY dissociates at a bond to H", "what_changes": "the molecule HY", "about": "These values are gathered from the members' own records, and the series may have further members that aren't given here. A pair of members is compared in the methods that have both. The methods disagree on it if two put it in opposite orders, each by more than any stated margin, and it's otherwise too close to tell if one is within that margin. Signs are counted likewise. A percentage is null where the mean size is within the margin. Agreement between methods doesn't show that they're right.", "quantities": [{"quantity": "the barrier from the lowest earlier minimum on the surface to the saddle, in eV", "methods_and_checks": ["Plane-wave PAW DFT on slabs in the DFT code, with no zero-point terms. A learned potential proposed the structures, r²SCAN+rVV10 converged them, and any other method is a single point on those. This sort of step missed our check against measurements. Against 10 barriers from the gas to the dissociation of H₂, CH₄ and NH₃ on elemental metals, derived from experiments, r²SCAN+rVV10 was off by 0.34 eV on average (55% of their mean size), and too low in 9. Of 24 differences over 0.3 eV between those cases, r²SCAN+rVV10 had the right sign in 24, and was off by 0.26 eV (35%) on average. Most of the references are for a rigid face, where ours relaxes. That of H₂ on Ru is on the way in from the gas, where ours is a later saddle. No precursor was checked. RPBE has no dispersion term, so can put a state that dispersion binds, as it does a large adsorbed molecule, far too high. The methods' agreement is therefore also counted without it."], "members": [{"member": "H₂", "r²SCAN+rVV10": 0.45, "rev-vdW-DF2": 0.52, "RPBE": 0.55}, {"member": "H₂O", "r²SCAN+rVV10": 0.74, "rev-vdW-DF2": 0.77, "RPBE": 0.96}, {"member": "NH₃", "r²SCAN+rVV10": 1.42, "rev-vdW-DF2": 1.43, "RPBE": 1.57}, {"member": "N₂H₄", "r²SCAN+rVV10": 1.1, "rev-vdW-DF2": 1.09, "RPBE": 1.21}], "agreement": {"margin": 0.03, "all methods but RPBE": {"on_each_member's_sign": {"agree": 4, "disagree": 0}, "on_each_pair's_order": {"agree": 6, "disagree": 0}}, "all methods": {"on_each_member's_sign": {"agree": 4, "disagree": 0}, "on_each_pair's_order": {"agree": 6, "disagree": 0}}, "rev-vdW-DF2 against r²SCAN+rVV10": {"on_each_member's_sign": {"agree": 4, "disagree": 0}, "on_each_pair's_order": {"agree": 6, "disagree": 0}, "mean_difference": 0.025, "mean_absolute_difference_as_percent_of_the_mean_size": 3.2, "mean_absolute_difference_in_changes_between_members_as_percent_of_their_mean_size": 8.0}, "RPBE against r²SCAN+rVV10": {"on_each_member's_sign": {"agree": 4, "disagree": 0}, "on_each_pair's_order": {"agree": 6, "disagree": 0}, "mean_difference": 0.145, "mean_absolute_difference_as_percent_of_the_mean_size": 15.6, "mean_absolute_difference_in_changes_between_members_as_percent_of_their_mean_size": 12.2}}}, {"quantity": "the largest rise on the whole way from the reactants to the products, any desorption included, in eV", "methods_and_checks": ["Plane-wave PAW DFT on slabs in the DFT code, with no zero-point terms. A learned potential proposed the structures, r²SCAN+rVV10 converged them, and any other method is a single point on those. This sort of step missed our check against measurements. Against 10 barriers from the gas to the dissociation of H₂, CH₄ and NH₃ on elemental metals, derived from experiments, r²SCAN+rVV10 was off by 0.34 eV on average (55% of their mean size), and too low in 9. Of 24 differences over 0.3 eV between those cases, r²SCAN+rVV10 had the right sign in 24, and was off by 0.26 eV (35%) on average. Most of the references are for a rigid face, where ours relaxes. That of H₂ on Ru is on the way in from the gas, where ours is a later saddle. No precursor was checked. RPBE has no dispersion term, so can put a state that dispersion binds, as it does a large adsorbed molecule, far too high. The methods' agreement is therefore also counted without it."], "members": [{"member": "H₂", "r²SCAN+rVV10": 0.45, "rev-vdW-DF2": 0.52, "RPBE": 0.74}, {"member": "H₂O", "r²SCAN+rVV10": 0.74, "rev-vdW-DF2": 0.77, "RPBE": 0.96}, {"member": "NH₃", "r²SCAN+rVV10": 1.42, "rev-vdW-DF2": 1.43, "RPBE": 1.57}, {"member": "N₂H₄", "r²SCAN+rVV10": 1.1, "rev-vdW-DF2": 1.09, "RPBE": 1.21}], "agreement": {"margin": 0.03, "all methods but RPBE": {"on_each_member's_sign": {"agree": 4, "disagree": 0}, "on_each_pair's_order": {"agree": 6, "disagree": 0}}, "all methods": {"on_each_member's_sign": {"agree": 4, "disagree": 0}, "on_each_pair's_order": {"agree": 6, "disagree": 0}}, "rev-vdW-DF2 against r²SCAN+rVV10": {"on_each_member's_sign": {"agree": 4, "disagree": 0}, "on_each_pair's_order": {"agree": 6, "disagree": 0}, "mean_difference": 0.025, "mean_absolute_difference_as_percent_of_the_mean_size": 3.2, "mean_absolute_difference_in_changes_between_members_as_percent_of_their_mean_size": 8.0}, "RPBE against r²SCAN+rVV10": {"on_each_member's_sign": {"agree": 4, "disagree": 0}, "on_each_pair's_order": {"agree": 6, "disagree": 0}, "mean_difference": 0.193, "mean_absolute_difference_as_percent_of_the_mean_size": 20.8, "mean_absolute_difference_in_changes_between_members_as_percent_of_their_mean_size": 18.7}}}, {"quantity": "the saddle's energy from the gas, in eV", "methods_and_checks": ["Plane-wave PAW DFT on slabs in the DFT code, with no zero-point terms. A learned potential proposed the structures, r²SCAN+rVV10 converged them, and any other method is a single point on those. This sort of step missed our check against measurements. Against 10 barriers from the gas to the dissociation of H₂, CH₄ and NH₃ on elemental metals, derived from experiments, r²SCAN+rVV10 was off by 0.34 eV on average (55% of their mean size), and too low in 9. Of 24 differences over 0.3 eV between those cases, r²SCAN+rVV10 had the right sign in 24, and was off by 0.26 eV (35%) on average. Most of the references are for a rigid face, where ours relaxes. That of H₂ on Ru is on the way in from the gas, where ours is a later saddle. No precursor was checked. RPBE has no dispersion term, so can put a state that dispersion binds, as it does a large adsorbed molecule, far too high. The methods' agreement is therefore also counted without it."], "members": [{"member": "H₂", "r²SCAN+rVV10": 0.28, "rev-vdW-DF2": 0.5, "RPBE": 0.74}, {"member": "H₂O", "r²SCAN+rVV10": 0.12, "rev-vdW-DF2": 0.31, "RPBE": 0.85}, {"member": "NH₃", "r²SCAN+rVV10": 0.4, "rev-vdW-DF2": 0.57, "RPBE": 1.15}, {"member": "N₂H₄", "r²SCAN+rVV10": -0.4, "rev-vdW-DF2": -0.14, "RPBE": 0.74}], "agreement": {"margin": 0.03, "all methods but RPBE": {"on_each_member's_sign": {"agree": 4, "disagree": 0}, "on_each_pair's_order": {"agree": 6, "disagree": 0}}, "all methods": {"on_each_member's_sign": {"agree": 3, "disagree": 1}, "on_each_pair's_order": {"agree": 4, "disagree": 1, "too_close_to_tell": 1}}, "rev-vdW-DF2 against r²SCAN+rVV10": {"on_each_member's_sign": {"agree": 4, "disagree": 0}, "on_each_pair's_order": {"agree": 6, "disagree": 0}, "mean_difference": 0.21, "mean_absolute_difference_as_percent_of_the_mean_size": 70.0, "mean_absolute_difference_in_changes_between_members_as_percent_of_their_mean_size": 11.7}, "RPBE against r²SCAN+rVV10": {"on_each_member's_sign": {"agree": 3, "disagree": 1}, "on_each_pair's_order": {"agree": 4, "disagree": 1, "too_close_to_tell": 1}, "mean_difference": 0.77, "mean_absolute_difference_as_percent_of_the_mean_size": 256.7, "mean_absolute_difference_in_changes_between_members_as_percent_of_their_mean_size": 80.5}}}, {"quantity": "the adsorption energy, in eV", "methods_and_checks": ["Plane-wave PAW DFT on slabs in the DFT code, with no zero-point terms. A learned potential proposed the structures, r²SCAN+rVV10 converged them, and any other method is a single point on those. This sort of step missed our check against measurements. Against 10 barriers from the gas to the dissociation of H₂, CH₄ and NH₃ on elemental metals, derived from experiments, r²SCAN+rVV10 was off by 0.34 eV on average (55% of their mean size), and too low in 9. Of 24 differences over 0.3 eV between those cases, r²SCAN+rVV10 had the right sign in 24, and was off by 0.26 eV (35%) on average. Most of the references are for a rigid face, where ours relaxes. That of H₂ on Ru is on the way in from the gas, where ours is a later saddle. No precursor was checked. RPBE has no dispersion term, so can put a state that dispersion binds, as it does a large adsorbed molecule, far too high. The methods' agreement is therefore also counted without it."], "members": [{"member": "H₂", "r²SCAN+rVV10": -0.17, "rev-vdW-DF2": -0.02, "RPBE": 0.19}, {"member": "H₂O", "r²SCAN+rVV10": -0.62, "rev-vdW-DF2": -0.47, "RPBE": -0.11}, {"member": "NH₃", "r²SCAN+rVV10": -1.02, "rev-vdW-DF2": -0.86, "RPBE": -0.42}, {"member": "N₂H₄", "r²SCAN+rVV10": -1.5, "rev-vdW-DF2": -1.23, "RPBE": -0.46}], "agreement": {"margin": 0.03, "all methods but RPBE": {"on_each_member's_sign": {"agree": 3, "disagree": 0, "too_close_to_tell": 1}, "on_each_pair's_order": {"agree": 6, "disagree": 0}}, "all methods": {"on_each_member's_sign": {"agree": 3, "disagree": 1}, "on_each_pair's_order": {"agree": 6, "disagree": 0}}, "rev-vdW-DF2 against r²SCAN+rVV10": {"on_each_member's_sign": {"agree": 3, "disagree": 0, "too_close_to_tell": 1}, "on_each_pair's_order": {"agree": 6, "disagree": 0}, "mean_difference": 0.183, "mean_absolute_difference_as_percent_of_the_mean_size": 22.1, "mean_absolute_difference_in_changes_between_members_as_percent_of_their_mean_size": 8.4}, "RPBE against r²SCAN+rVV10": {"on_each_member's_sign": {"agree": 3, "disagree": 1}, "on_each_pair's_order": {"agree": 6, "disagree": 0}, "mean_difference": 0.628, "mean_absolute_difference_as_percent_of_the_mean_size": 75.8, "mean_absolute_difference_in_changes_between_members_as_percent_of_their_mean_size": 48.5}}}, {"quantity": "the reaction energy, in eV", "methods_and_checks": ["Plane-wave PAW DFT on slabs in the DFT code, with no zero-point terms. A learned potential proposed the structures, r²SCAN+rVV10 converged them, and any other method is a single point on those. This sort of step missed our check against measurements. Against 10 barriers from the gas to the dissociation of H₂, CH₄ and NH₃ on elemental metals, derived from experiments, r²SCAN+rVV10 was off by 0.34 eV on average (55% of their mean size), and too low in 9. Of 24 differences over 0.3 eV between those cases, r²SCAN+rVV10 had the right sign in 24, and was off by 0.26 eV (35%) on average. Most of the references are for a rigid face, where ours relaxes. That of H₂ on Ru is on the way in from the gas, where ours is a later saddle. No precursor was checked. RPBE has no dispersion term, so can put a state that dispersion binds, as it does a large adsorbed molecule, far too high. The methods' agreement is therefore also counted without it."], "members": [{"member": "H₂", "r²SCAN+rVV10": -0.62, "rev-vdW-DF2": -0.31, "RPBE": -0.08}, {"member": "H₂O", "r²SCAN+rVV10": -0.91, "rev-vdW-DF2": -0.54, "RPBE": -0.06}, {"member": "NH₃", "r²SCAN+rVV10": -0.98, "rev-vdW-DF2": -0.66, "RPBE": -0.09}, {"member": "N₂H₄", "r²SCAN+rVV10": -1.29, "rev-vdW-DF2": -0.89, "RPBE": -0.01}], "agreement": {"margin": 0.03, "all methods but RPBE": {"on_each_member's_sign": {"agree": 4, "disagree": 0}, "on_each_pair's_order": {"agree": 6, "disagree": 0}}, "all methods": {"on_each_member's_sign": {"agree": 3, "disagree": 0, "too_close_to_tell": 1}, "on_each_pair's_order": {"agree": 0, "disagree": 3, "too_close_to_tell": 3}}, "rev-vdW-DF2 against r²SCAN+rVV10": {"on_each_member's_sign": {"agree": 4, "disagree": 0}, "on_each_pair's_order": {"agree": 6, "disagree": 0}, "mean_difference": 0.35, "mean_absolute_difference_as_percent_of_the_mean_size": 36.8, "mean_absolute_difference_in_changes_between_members_as_percent_of_their_mean_size": 15.4}, "RPBE against r²SCAN+rVV10": {"on_each_member's_sign": {"agree": 3, "disagree": 0, "too_close_to_tell": 1}, "on_each_pair's_order": {"agree": 0, "disagree": 3, "too_close_to_tell": 3}, "mean_difference": 0.89, "mean_absolute_difference_as_percent_of_the_mean_size": 93.7, "mean_absolute_difference_in_changes_between_members_as_percent_of_their_mean_size": 108.7}}}]}